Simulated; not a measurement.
{"formula": "NaCo(CO3)(SO4)", "space_group": "P1", "property": "orbital make-up of the electronic states", "method": {"name": "r²SCAN+U (U = 2.3 eV on Co), with Löwdin's projections of the states", "program": "our DFT code", "known_error": "In our tests on eleven compounds of Cr to Ni, VASP's U, which acts on other orbitals than our DFT code's, gave the d states 1 to 9 points more of the valence edge, in one made the lowest empty state another band's, and moved the d states' centre up by up to 0.4 eV and the anion's p down by up to 0.6 in the five where those were compared, while another choice of orbitals often changes a share by 10 to 60% of itself."}, "notes": ["Our DFT code projects the states on free atoms' orbitals, made orthogonal by Löwdin's method, and our own script averages over energy, so counts and shares are approximate.", "A shell's centre is the mean energy of the middle 80% of its filled states, over all its element's atoms, and its marks are the means around their 10% and 90% points. Its count includes its share of the bonds, so a formally empty shell has one too.", "What a shell has below the lowest energy that is counted, as in the 2s bands of N, O and F, is left out, so its count can be short.", "Energies are from the valence-band top, and states are counted down to −12 eV. A shell may have gaps between its marks, so its centre is a mean and needn't be a level. Weight in a distant band can pull a mark far out, and the centre too.", "The U lowers the filled states of the shell that it acts on and raises the empty ones, so these figures depend on its size.", "The shares of the highest filled and the lowest empty state are means over any states that are degenerate with them. Those within 0.3 eV can differ, since a flatter band nearby can outweigh that state.", "The rest of the states lies in shells that aren't named, such as most elements' outer s, or in no orbital, as between the atoms. Most metals' empty p shells aren't projected on, so their neighbours' counts and shares take in part of that weight.", "The remaining notes are on the crystal's structure and ground state.", "In our tests on oxides, the gap in r²SCAN with a U missed measured ones by 0.5 eV on average, and was about as often too wide as too narrow.", "r²SCAN+U can choose the wrong magnetic order, or give one to a crystal that really has none.", "With a U, an order of the d orbitals can distort a crystal far more than it really does."], "caution": "The crystal's structure or ground state is in some doubt; see the notes after the results.", "values": {"filled_shells": {"Co 3d": {"electrons_per_atom": 7.0, "centre_eV": -3.69, "lower_mark_eV": -6.9, "upper_mark_eV": -0.8}, "C 2p": {"electrons_per_atom": 1.4, "centre_eV": -5.72, "lower_mark_eV": -6.7, "upper_mark_eV": -4.2}, "S 3p": {"electrons_per_atom": 1.2, "centre_eV": -6.84, "lower_mark_eV": -7.9, "upper_mark_eV": -3.7}, "O 2p": {"electrons_per_atom": 4.8, "centre_eV": -3.39, "lower_mark_eV": -7.4, "upper_mark_eV": -0.9}}, "shares_within_0.3_eV_of_the_valence_band_top_percent": {"O 2p": 89, "Co 3d": 10, "the rest": 1}, "shares_within_0.3_eV_of_the_conduction_band_bottom_percent": {"O 2p": 56, "Co 3d": 42, "the rest": 2}, "shares_of_the_highest_filled_state_percent": {"O 2p": 89, "Co 3d": 10, "the rest": 1}, "shares_of_the_lowest_empty_state_percent": {"O 2p": 69, "Co 3d": 28, "the rest": 2}}, "structure": {"cell": {"a": 4.978, "b": 6.392, "c": 9.38, "alpha": 98.38, "beta": 93.41, "gamma": 93.82}, "sites": [["Na", "1a", 0, 0, 0], ["Na", "1a", 0.4643, 0.5781, 0.6292], ["Co", "1a", 0.3847, 0.7002, 0.2014], ["Co", "1a", 0.9633, 0.2715, 0.5], ["C", "1a", 0.5133, 0.7485, 0.9626], ["C", "1a", 0.9063, 0.2765, 0.7491], ["S", "1a", 0.4413, 0.2406, 0.2809], ["S", "1a", 0.9135, 0.7499, 0.4237], ["O", "1a", 0.0412, 0.6651, 0.2909], ["O", "1a", 0.0427, 0.9554, 0.4894], ["O", "1a", 0.1357, 0.3144, 0.6936], ["O", "1a", 0.2647, 0.7037, 0.9874], ["O", "1a", 0.304, 0.0357, 0.215], ["O", "1a", 0.3181, 0.3254, 0.4155], ["O", "1a", 0.4115, 0.3892, 0.1738], ["O", "1a", 0.6012, 0.7694, 0.8446], ["O", "1a", 0.6204, 0.764, 0.3885], ["O", "1a", 0.6726, 0.7786, 0.0824], ["O", "1a", 0.7103, 0.2534, 0.6468], ["O", "1a", 0.7322, 0.2209, 0.3148], ["O", "1a", 0.8785, 0.2599, 0.8755], ["O", "1a", 0.9381, 0.6014, 0.5312]], "relaxed_in": "r²SCAN+U (U = 2.3 eV on Co)", "starting_structure": "a calculated one from the Materials Project"}, "ground_state": {"method": "r²SCAN+U", "program": "our DFT code", "energy_above_hull_meV_per_atom": 82, "magnetic_order": "antiferromagnetic", "kind_of_order_is_decided_in_this_method": false}, "notes_on_the_results": {"notes": ["The remaining notes are on the crystal's structure and ground state.", "The crystal's relaxation began in space group P2_1 with 22 atoms in the primitive cell, and didn't keep that symmetry.", "Started from a learned potential's guess instead, DFT relaxes the crystal into another form, with space group P2_1 and 13.42 Å³ per atom, which is 7 meV per atom lower, and which the energy above the hull doesn't count.", "The electrons with a U may settle in several states, and this is the lowest that a search found in this cell."]}, "run_times": {"this_property": ["Our DFT code, r²SCAN+U single point with density of states (44 atoms, 45 k-points, 330-point k-mesh for the density of states, spin-polarised): 12 min on 16 vCPUs (Intel Xeon)."]}}